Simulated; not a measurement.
{"formula": "LiTlNd2Mo4O16", "space_group": "C2/c", "property": "point defect", "of": {"defect": "Tl vacancy"}, "method": {"name": "DD-RSH-CAM supercell at one k-point, with the atoms held where r²SCAN left them after a search in PBEsol, and corrected for its size", "program": "VASP 6.6.1, with our DFT code for the band gap and the permittivities, and pydefect 0.10.1 for the correction"}, "notes": ["Charges from +1 to −1 were calculated, in a supercell of 144 atoms whose images lie 10.3 Å apart. There, at one mean-value k-point, away from Γ, VASP relaxed seven defect structures with PBEsol, and then, with r²SCAN, the best at each charge that the defect held. A relaxation stops, often at its first step in the second functional, once it is predicted to gain under 4 meV more in the first or 8 meV in the second, and that gain is counted. One that runs out of steps may have up to 50 meV left. The size correction (after Kumagai and Oba) uses a static permittivity of 11.8 to 16.1 by axis.", "The remaining notes are on the crystal's structure and ground state.", "Nd is calculated as trivalent, with its 4f electrons held in the core, so their moment and levels are left out. Its PAW file is pslibrary's, regenerated with an added f projector that was set by agreement with VASP.", "The gap in r²SCAN is usually too narrow, but the 4f levels that are left out, above all Pr's and Tb's, can really lie inside a wide gap, and make the real one narrower still.", "The ground state's values with spin–orbit coupling are our DFT code's without it, plus the changes that VASP finds in r²SCAN, since our DFT code can't add it with our PAW files that hold 4f electrons in the core."], "caution": "Some of these results are doubtful; see the notes after them.", "values": {"host_band_gap_eV": 4.75, "stable_charges": [0, -1], "further_charges_may_be_stable": true, "transition_levels": [{"charges": "0/-1", "above_valence_band_eV": 0.99, "below_conduction_band_eV": 3.76}]}, "structure": {"cell": {"a": 5.331, "b": 12.956, "c": 19.656, "beta": 93.43}, "sites": [["Li", "4e", 0, 0.1848, 0.25], ["Tl", "4e", 0, 0.4649, 0.25], ["Nd", "8f", -0.0001, 0.3536, 0.0337], ["Mo", "8f", 0.0127, 0.2474, 0.6495], ["Mo", "8f", 0.0168, 0.0621, 0.0929], ["O", "8f", 0.1024, 0.0936, 0.3298], ["O", "8f", 0.1263, 0.3635, 0.8296], ["O", "8f", 0.1509, 0.1658, 0.0431], ["O", "8f", 0.1704, 0.2611, 0.5694], ["O", "8f", 0.2222, 0.044, 0.6022], ["O", "8f", 0.231, 0.2119, 0.715], ["O", "8f", 0.235, 0.1561, 0.8651], ["O", "8f", 0.2452, 0.4802, 0.5401]], "relaxed_in": "r²SCAN", "starting_structure": "a calculated one from the Materials Project"}, "ground_state": {"method": "r²SCAN", "program": "our DFT code", "energy_above_hull_meV_per_atom": 0, "magnetic_order_without_4f_moments": "none"}, "notes_on_the_results": {"notes": ["VASP then ran DD-RSH-CAM on two of the defect's structures and on the perfect cell, with the atoms held. Those are the states that were stable in r²SCAN or might become so, and the hybrid hasn't tested any other charge. The valence-band top is the perfect cell's highest level, moved by r²SCAN's step from its k-point to the true top, and the gap of 4.8 eV is DD-RSH-CAM's by our DFT code. These values leave out spin–orbit coupling, which hardly changes the ground state's gap. The 4f electrons of Nd are held in the core, so any band edge, level or trapping that they would bring is left out. DD-RSH-CAM's share of exact exchange falls from 100% at short range to 25% at long range, which is the inverse of the crystal's electronic permittivity, and is half way between at 0.4 Å. Where a band edge is made of d levels whose shell isn't full, DD-RSH-CAM's gap can be far too wide: by 1 to 3 eV in the monoxides from MnO to NiO (Liu et al., 2020, J. Phys.: Condens. Matter 32, 015502). In our tests it is 0.7 eV too wide in TiO₂, whose shell is empty, and in LiCoO₂, whose cobalt has no moment, it is 6.5 eV where HSE06 gives 4.2.", "As the Fermi level rises through the gap, the defect's charge goes from 0 to −1. (0/−1) lies 0.99 eV above the valence-band top and 3.76 eV below the conduction-band bottom. No positive state was found to be stable in the gap (but no starting structure put a second hole into the first one's distortion).", "Counting from the valence-band top, the study from r²SCAN's energies, in HSE06's gap of 3.8 eV, has (0/−1) at 0.90 eV. That puts (0/−1) 2.92 eV below HSE06's conduction-band bottom. That study's energy at a charge of 0 isn't plain r²SCAN's, whose self-interaction tends to spread a carrier. The trapped hole's energy is taken from its orbital, as calculated in the same structure without that carrier.", "At a charge of −1, its 10 nearest O (at first 2.77 to 3.18 Å away) move about 0.05 Å outwards. At a charge of 0, with one unpaired electron and 47% of the atoms' spin on one Tl, its 10 nearest O (at first 2.77 to 3.18 Å away) move about 0.05 Å outwards.", "With self-interaction taken out, the study in r²SCAN traps a hole 0.90 eV from the valence-band top, at a charge of 0. Methods can differ by half an eV or more on such a carrier, even on one structure.", "At a charge of +1, r²SCAN's own state would be stable. It is left out, since this method can't put a further hole's energy on the same footing as the trapped first one's, so the defect may well turn positive."], "on_the_method": {"known_error": "This sort of defect wasn't checked systematically, but donors' levels deeper than 0.1 eV were 0.4 eV from measured ones on average, and anion vacancies' 0.2 eV."}}, "run_times": {"this_property": ["Our DFT code, r²SCAN DFPT permittivity and Born charges with their ground state (48 atoms, 20 k-points, 72-point k-mesh for the field's response in a reduced basis): 22 min on 16 vCPUs (Intel Xeon).", "Our DFT code, RPA@r²SCAN dielectric matrix at one q-point with its ground state (48 atoms, 3 k-points, 2,827 empty bands, 100 eV screening cutoff): 8.2 min on 16 vCPUs (Intel Xeon).", "Our DFT code, DD-RSH-CAM single point (48 atoms, 12 k-points): 3.3 min on 32 vCPUs (Intel Xeon).", "Our DFT code, DD-RSH-CAM's screened stand-in single point with band energies (48 atoms, 12 k-points, bands at 2 k-points): 4.8 min on 32 vCPUs (Intel Xeon).", "Our DFT code, r²SCAN single point, 2 runs (48 atoms): 14 s (20 k-points) and 26 s (75 k-points) on 16 vCPUs (Intel Xeon).", "Our DFT code, HSE06 single point with band energies (48 atoms, 12 k-points, bands at 2 k-points): 4.5 min on 32 vCPUs (Intel Xeon).", "Our DFT code, r²SCAN single point with band energies (48 atoms, 45 k-points, bands at 4 k-points): 31 s on 16 vCPUs (Intel Xeon).", "Our DFT code, r²SCAN DFPT Γ-point phonons, permittivity and Born charges with their ground state (48 atoms, 20 k-points, 72-point k-mesh for the field's response in a reduced basis): 1.8 h on 16 vCPUs (Intel Xeon).", "pydefect, finite-size charge corrections, 13 runs: 2 to 9 s each on 4 vCPUs, summing to 43 s.", "Its runs, timed or not, include those on the perfect crystal, and the semilocal search for the defect's structures."]}}